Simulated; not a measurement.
{"material": "amorphous SiO₂/largely crystalline HfO₂ with an oxide layer of 75% V and 25% Dy", "family": "dipole layers between amorphous silica and largely crystalline hafnia", "design": {"dopant": "V", "codopant": "Dy", "share": 25}, "added_cations_1e14_per_cm2": {"Dy": 1.81, "V": 5.44}, "method": "Learned potentials made this structure. NEP89 quenched the two films, and PET-MAD relaxed them, and then, with every mass set to 25 u, melted the middle of the stack at 5000 K, held it at 3200 K for 4.5 ps, cooled it to 1400 K in 9 ps and then to 100 K, and relaxed it. r²SCAN in our DFT code at 500 eV (PAW, Γ point, dipole correction) then relaxed it for up to 12 steps, towards 0.12 eV/Å. Atoms tagged 0 stayed where the potentials put them, and those tagged 2 moved as one body. The undoped stacks' and crystalline oxides' values were calculated beforehand in our DFT code, with the same PAW files. A threshold shift is the vacuum step of a blank, which is the same stack with a layer of HfO₂, less this stack's. The learned potential is poor for open 4f shells, so it melted Y in place of Dy, and only the DFT relaxation tells the two apart. There Dy is trivalent, with its 4f electrons held in the core, so their levels are left out of the gap.", "check_against_measurements": "This method missed its check: for six elements, differences between mean shifts were 0.32 V off, where 0.25 was allowed and predicting no change gives 0.44. That supports a large change's direction, and not its size. The other quantities are unchecked. Measured with Dy alone, in other stacks: about −0.25 V from a 1 nm cap, of which an unknown share reached the interface (Van Elshocht et al., Journal of Vacuum Science and Technology B 27, 209, 2009). No measured shift was compared for V.", "limits": "There is no silicon channel, gate metal or fixed charge, and the layer was put at the interface by hand. The potentials have no explicit long-range electrostatics. PET-MAD's energies favour large dipoles more than r²SCAN's do, so it probably exaggerates differences between layers. The slab's free faces can set its gap. The melt's height is fixed by an assumed volume for each oxide, which the added thickness mostly repeats.", "note": "This is one small glass. Its step scatters from glass to glass by 0.6 to 1.2 V, depending on the layer, so only the mean of many is a prediction. A state's shares are as our DFT code divides it among the atoms, and another division would give other shares.", "caution": "Some of these results are doubtful; see the notes after them.", "zero_of_the_shifts": "The blank only adds HfO₂ to HfO₂, which should shift nothing, yet its vacuum step lies 0.26 ± 0.05 V from that of the stack with no layer, for an unknown cause. So the zero of these shifts is unsure by about that much, and those from the blank were mostly more negative than the measured ones. This layer's mean shift is negative from the blank and positive from the stack with no layer, so the calculation doesn't show which way it moves a threshold.", "threshold_shift_of_all_cells_V": {"mean": -0.246, "standard_error": 0.07, "cells": 124, "mean_from_the_stack_with_no_layer": 0.017}, "r2SCAN": {"vacuum_step_hafnia_less_silica_eV": -1.832, "slab_gap_eV": 1.588, "highest_filled_state_shares": {"O": 0.93, "Si": 0.0, "Hf": 0.03, "V": 0.02, "Dy": 0.01}, "lowest_empty_state_shares": {"O": 0.26, "Si": 0.0, "Hf": 0.03, "V": 0.71, "Dy": 0.0}, "threshold_shift_V": -0.112, "largest_force_left_eV_per_angstrom": 0.095, "dopants": {"Dy": {"effective_coordination_number": 5.13, "oxygen_bond_angstrom": 2.277, "share_of_its_oxygens_on_Si": 0.0, "share_of_its_oxygens_on_Hf": 0.6}, "V": {"effective_coordination_number": 3.83, "oxygen_bond_angstrom": 1.729, "share_of_its_oxygens_on_Si": 0.2, "share_of_its_oxygens_on_Hf": 0.52}}, "Si_O_Si_bridges": 45, "oxygens_on_one_Si": 6, "O_O_bonds": 0}, "structure_from_the_learned_potentials": {"cell_angstrom": [10.5, 10.5, 30.0], "elements": "O O O O O Si Si O Si Si Si Si O O O O O O Si O O O Si O Si Si O Si Si O O O O O O Si O O O O Si O O O O Si Si Si O O O Si Si Si O O O O O O O Si O O O Si O O Si Si O O Hf Hf O Hf Hf O Hf O O O O O Hf O O O O Hf O O Hf Hf Hf Hf Hf O Hf O O Hf Hf O O O O O O O O Hf O O Hf O Hf O O O O O Hf O O Hf O O O O O Hf O O O O Hf O Hf O O O Hf O O O O V O V V O V O Dy O O O O V O O V O O O O O O Dy", "tags": "11100010101011010011110001001100010111001110101101010011110111000111000021212112221112111112212111112221211122222222222121111112212221112112122211111111111111111111111111", "positions_angstrom": [[7.689, 0.651, 10.187], [1.32, 7.92, 9.733], [9.668, 9.43, 10.264], [3.056, 2.138, 5.361], [9.836, 2.84, 7.653], [6.588, 8.017, 8.61], [9.582, 8.311, 11.414], [6.633, 6.939, 7.406], [2.862, 8.242, 9.435], [5.746, 5.693, 6.918], [3.842, 5.555, 13.79], [9.728, 3.36, 6.099], [1.265, 0.498, 11.992], [3.897, 1.308, 19.206], [7.892, 8.933, 8.456], [2.946, 1.614, 10.275], [4.562, 0.267, 6.528], [6.863, 2.815, 7.593], [6.944, 7.125, 11.543], [3.617, 3.994, 11.037], [5.187, 4.797, 13.109], [3.51, 7.083, 13.338], [1.737, 2.535, 6.194], [1.404, 1.349, 7.27], [3.181, 6.99, 6.774], [0.702, 6.445, 9.976], [0.522, 5.616, 8.602], [4.098, 9.515, 7.394], [10.475, 0.045, 12.881], [4.257, 9.705, 12.908], [2.936, 9.624, 8.546], [5.341, 8.984, 8.284], [10.031, 4.957, 6.224], [8.951, 2.82, 17.253], [1.696, 6.51, 6.372], [1.47, 1.69, 10.955], [3.661, 8.217, 10.84], [0.089, 0.433, 14.397], [3.284, 7.019, 8.408], [5.412, 4.876, 8.279], [5.104, 0.57, 13.179], [0.398, 1.677, 9.774], [6.536, 7.21, 9.99], [1.871, 3.975, 6.963], [7.321, 2.765, 12.068], [6.883, 3.196, 5.999], [2.22, 4.375, 11.772], [4.177, 2.485, 10.867], [3.531, 8.483, 6.272], [2.552, 4.716, 13.308], [0.426, 2.668, 5.238], [4.223, 8.192, 12.373], [5.512, 3.273, 8.394], [0.095, 1.511, 8.226], [9.863, 6.821, 10.806], [8.065, 8.184, 11.932], [1.636, 5.634, 10.992], [10.413, 8.916, 12.649], [6.562, 4.777, 5.869], [6.608, 0.317, 12.605], [9.18, 0.858, 12.303], [8.619, 10.135, 9.276], [9.449, 0.382, 8.128], [4.343, 6.039, 6.193], [8.344, 2.953, 5.391], [7.705, 1.152, 11.765], [5.45, 2.657, 9.882], [5.698, 7.555, 12.412], [0.892, 5.282, 7.064], [4.426, 1.811, 6.152], [4.299, 2.592, 7.575], [5.72, 2.302, 5.303], [7.406, 1.787, 24.332], [0.451, 2.504, 20.648], [2.153, 0.644, 24.751], [0.455, 7.964, 20.645], [3.906, 1.794, 24.331], [5.816, 9.509, 21.054], [9.008, 0.156, 19.067], [2.15, 5.897, 24.759], [0.403, 3.047, 22.752], [9.153, 8.337, 24.7], [7.679, 4.289, 19.154], [8.29, 6.931, 16.726], [3.922, 2.691, 20.667], [5.658, 0.644, 24.754], [7.637, 6.589, 19.304], [6.581, 8.844, 15.926], [5.696, 1.657, 20.845], [7.386, 2.745, 20.545], [9.139, 9.348, 20.734], [0.401, 5.573, 22.944], [3.901, 7.047, 24.329], [0.837, 10.392, 16.12], [9.154, 9.705, 23.222], [5.581, 5.468, 19.288], [7.313, 8.131, 20.653], [5.697, 4.219, 21.011], [2.245, 0.044, 19.343], [0.684, 3.611, 18.939], [9.151, 5.895, 24.762], [0.402, 1.79, 24.332], [5.655, 9.708, 23.226], [3.89, 4.003, 19.126], [5.653, 5.9, 24.758], [2.07, 9.301, 21.129], [3.932, 9.263, 19.264], [1.01, 8.494, 15.826], [7.406, 0.322, 22.934], [5.653, 3.086, 24.706], [9.154, 3.082, 24.714], [2.152, 9.711, 23.222], [2.15, 8.338, 24.695], [0.402, 8.299, 22.742], [7.404, 7.044, 24.331], [0.402, 0.326, 22.936], [9.153, 4.454, 23.239], [7.413, 3.045, 22.753], [5.649, 8.34, 24.701], [2.179, 1.517, 20.924], [3.904, 8.299, 22.742], [2.126, 4.063, 21.089], [2.163, 5.192, 19.408], [10.478, 6.164, 19.216], [2.336, 0.48, 17.4], [5.55, 0.177, 19.275], [9.651, 9.904, 17.317], [7.408, 8.294, 22.744], [3.902, 5.572, 22.946], [10.106, 5.015, 16.609], [3.907, 0.325, 22.938], [5.653, 4.46, 23.236], [2.155, 3.085, 24.706], [0.362, 0.93, 19.266], [9.245, 4.234, 21.076], [5.613, 4.475, 17.36], [0.401, 7.046, 24.328], [2.4, 4.99, 17.331], [3.792, 7.887, 20.644], [9.152, 0.639, 24.752], [9.08, 6.819, 21.206], [7.405, 5.571, 22.945], [2.15, 4.458, 23.235], [3.905, 3.047, 22.749], [5.722, 7.008, 17.662], [2.013, 6.727, 20.848], [7.217, 9.18, 18.786], [3.908, 4.316, 16.8], [5.085, 1.083, 14.699], [3.902, 0.812, 16.107], [0.023, 3.416, 17.196], [1.244, 3.101, 11.728], [6.837, 4.27, 12.901], [2.89, 10.413, 15.166], [7.83, 4.69, 16.678], [0.935, 8.692, 18.893], [7.318, 1.29, 18.98], [7.486, 4.32, 14.41], [3.777, 6.435, 19.208], [8.98, 5.601, 19.969], [4.554, 1.814, 12.269], [3.676, 2.732, 16.353], [6.97, 8.039, 17.227], [4.093, 5.328, 15.358], [9.076, 1.682, 20.792], [5.005, 0.128, 17.19], [7.419, 5.596, 11.931], [5.641, 6.95, 20.795], [0.832, 2.357, 16.258], [10.406, 7.483, 17.157]]}, "structure_after_r2SCAN": {"cell_angstrom": [10.5, 10.5, 30.0], "elements": "O O O O O Si Si O Si Si Si Si O O O O O O Si O O O Si O Si Si O Si Si O O O O O O Si O O O O Si O O O O Si Si Si O O O Si Si Si O O O O O O O Si O O O Si O O Si Si O O Hf Hf O Hf Hf O Hf O O O O O Hf O O O O Hf O O Hf Hf Hf Hf Hf O Hf O O Hf Hf O O O O O O O O Hf O O Hf O Hf O O O O O Hf O O Hf O O O O O Hf O O O O Hf O Hf O O O Hf O O O O V O V V O V O Dy O O O O V O O V O O O O O O Dy", "tags": "11100010101011010011110001001100010111001110101101010011110111000111000021212112221112111112212111112221211122222222222121111112212221112112122211111111111111111111111111", "positions_angstrom": [[7.729, 0.633, 10.212], [1.343, 7.894, 9.766], [9.684, 9.391, 10.253], [3.056, 2.138, 5.361], [9.836, 2.84, 7.653], [6.588, 8.017, 8.61], [9.605, 8.276, 11.41], [6.633, 6.939, 7.406], [2.875, 8.238, 9.444], [5.746, 5.693, 6.918], [3.877, 5.495, 13.821], [9.728, 3.36, 6.099], [1.29, 0.442, 11.953], [3.994, 1.208, 19.218], [7.892, 8.933, 8.456], [2.976, 1.589, 10.273], [4.562, 0.267, 6.528], [6.863, 2.815, 7.593], [6.965, 7.096, 11.54], [3.647, 3.96, 11.063], [5.231, 4.751, 13.137], [3.549, 7.026, 13.356], [1.737, 2.535, 6.194], [1.404, 1.349, 7.27], [3.181, 6.99, 6.774], [0.726, 6.416, 9.99], [0.522, 5.616, 8.602], [4.098, 9.515, 7.394], [10.528, -0.006, 12.879], [4.287, 9.658, 12.915], [2.936, 9.624, 8.546], [5.341, 8.984, 8.284], [10.031, 4.957, 6.224], [9.057, 2.792, 17.245], [1.696, 6.51, 6.372], [1.498, 1.659, 10.945], [3.685, 8.189, 10.846], [0.202, 0.367, 14.396], [3.284, 7.019, 8.408], [5.412, 4.876, 8.279], [5.141, 0.519, 13.171], [0.417, 1.678, 9.769], [6.544, 7.208, 9.991], [1.871, 3.975, 6.963], [7.352, 2.721, 12.096], [6.883, 3.196, 5.999], [2.248, 4.334, 11.79], [4.206, 2.453, 10.873], [3.531, 8.483, 6.272], [2.582, 4.666, 13.331], [0.426, 2.668, 5.238], [4.247, 8.141, 12.382], [5.512, 3.273, 8.394], [0.095, 1.511, 8.226], [9.882, 6.787, 10.808], [8.09, 8.15, 11.932], [1.651, 5.584, 10.998], [10.447, 8.869, 12.643], [6.562, 4.777, 5.869], [6.643, 0.261, 12.608], [9.214, 0.807, 12.348], [8.636, 10.118, 9.279], [9.449, 0.382, 8.128], [4.343, 6.039, 6.193], [8.344, 2.953, 5.391], [7.745, 1.109, 11.793], [5.467, 2.646, 9.878], [5.722, 7.512, 12.416], [0.892, 5.282, 7.064], [4.426, 1.811, 6.152], [4.299, 2.592, 7.575], [5.72, 2.302, 5.303], [7.495, 1.663, 24.344], [0.54, 2.386, 20.666], [2.242, 0.519, 24.764], [0.539, 7.848, 20.663], [3.995, 1.67, 24.344], [5.907, 9.4, 21.068], [9.099, 0.049, 19.088], [2.239, 5.773, 24.772], [0.492, 2.923, 22.765], [9.242, 8.213, 24.713], [7.766, 4.204, 19.169], [8.362, 6.857, 16.724], [4.018, 2.591, 20.671], [5.747, 0.519, 24.767], [7.755, 6.507, 19.308], [6.601, 8.73, 15.915], [5.787, 1.547, 20.862], [7.478, 2.638, 20.558], [9.224, 9.237, 20.758], [0.49, 5.448, 22.957], [3.99, 6.923, 24.341], [0.918, 10.3, 16.123], [9.243, 9.58, 23.235], [5.67, 5.37, 19.298], [7.399, 8.026, 20.669], [5.777, 4.104, 21.019], [2.337, -0.052, 19.351], [0.769, 3.5, 18.96], [9.24, 5.771, 24.774], [0.492, 1.666, 24.344], [5.744, 9.584, 23.239], [3.987, 3.9, 19.106], [5.742, 5.775, 24.771], [2.148, 9.182, 21.133], [4.023, 9.162, 19.285], [1.076, 8.417, 15.826], [7.495, 0.198, 22.946], [5.742, 2.961, 24.719], [9.243, 2.958, 24.727], [2.242, 9.587, 23.235], [2.239, 8.214, 24.707], [0.491, 8.174, 22.754], [7.493, 6.92, 24.344], [0.491, 0.201, 22.949], [9.242, 4.33, 23.252], [7.502, 2.921, 22.765], [5.738, 8.215, 24.713], [2.278, 1.408, 20.936], [3.993, 8.175, 22.755], [2.225, 3.949, 21.099], [2.241, 5.086, 19.428], [10.565, 6.048, 19.238], [2.395, 0.395, 17.418], [5.644, 0.08, 19.292], [9.734, 9.826, 17.33], [7.497, 8.17, 22.757], [3.991, 5.447, 22.958], [10.219, 4.977, 16.615], [3.996, 0.201, 22.951], [5.742, 4.335, 23.249], [2.244, 2.96, 24.719], [0.447, 0.817, 19.302], [9.323, 4.118, 21.088], [5.698, 4.404, 17.357], [0.49, 6.922, 24.341], [2.454, 4.86, 17.354], [3.874, 7.779, 20.654], [9.241, 0.514, 24.765], [9.169, 6.701, 21.244], [7.494, 5.447, 22.958], [2.239, 4.334, 23.248], [3.994, 2.923, 22.762], [5.818, 6.921, 17.7], [2.095, 6.612, 20.865], [7.302, 9.08, 18.798], [3.984, 4.216, 16.835], [5.136, 1.029, 14.7], [3.992, 0.713, 16.112], [0.138, 3.374, 17.199], [1.281, 3.054, 11.747], [6.88, 4.238, 12.91], [2.981, 10.29, 15.197], [7.932, 4.629, 16.676], [0.998, 8.571, 18.901], [7.413, 1.201, 18.991], [7.56, 4.316, 14.406], [3.86, 6.327, 19.229], [9.063, 5.498, 19.989], [4.592, 1.767, 12.269], [3.776, 2.63, 16.374], [7.043, 7.958, 17.222], [4.126, 5.254, 15.388], [9.16, 1.569, 20.813], [5.081, 0.027, 17.2], [7.437, 5.56, 11.92], [5.73, 6.842, 20.795], [0.939, 2.322, 16.249], [10.491, 7.368, 17.161]]}, "notes_on_the_results": {"known_limit": "Where our DFT code holds a lanthanide's 4f shell in the core, it uses pslibrary's PAW files with an added f projector. That projector was set by agreement with VASP, so a repeat in VASP isn't wholly independent. "}, "run_times": ["melt and quench of 2 cells with the learned potential PET-MAD, 64 runs (170 atoms): 2,067 to 5,485 s each on 4 vCPUs (AMD EPYC, Intel Xeon).", "r²SCAN relaxation in our DFT code, 127 runs (170 atoms): 118 to 1,572 s each on 16 vCPUs (AMD EPYC, Intel Xeon).", "HSE06 single point in our DFT code, 4 runs (170 atoms): 917 to 1,765 s each on 16 vCPUs (AMD EPYC, Intel Xeon)."]}